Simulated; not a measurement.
{"formula": "KPuSnCl6", "space_group": "P4_2nm", "property": "orbital make-up of the electronic states", "method": {"name": "r²SCAN+U (U = 1 eV on Pu), with Löwdin's projections of the states", "program": "dft", "known_error": "We haven't tested it with a U on an f shell, and without a U another choice of orbitals often changes a share by 10 to 60% of itself, and typically moves a centre by 0.1 eV, or by 0.3 for an early metal's d and 0.7 for a metal's p."}, "notes": ["The DFT code projects the states on free atoms' orbitals, made orthogonal by Löwdin's method, and our own script averages over energy, so counts and shares are approximate.", "A shell's centre is the mean energy of the middle 80% of its filled states, over all its element's atoms, and its marks are the means around their 10% and 90% points. Its count includes its share of the bonds, so a formally empty shell has one too.", "Energies are from the valence-band top, and states are counted down to −12 eV, or −17 for K 3p, Pu 6d, Sn 5s, Sn 5p and Cl 3p. A shell may have gaps between its marks, so its centre is a mean and needn't be a level. Weight in a distant band can pull a mark far out, and the centre too.", "The U lowers the filled states of the shell that it acts on and raises the empty ones, so these figures depend on its size.", "In reality the 5f states of Pu are much changed by spin–orbit coupling and by correlation, which are left out, so their figures are only a rough guide.", "The shares of the highest filled and the lowest empty state are means over any states that are degenerate with them. Those within 0.3 eV can differ, since a flatter band nearby can outweigh that state.", "The rest of the states lies in shells that aren't named, such as most elements' outer s, or in no orbital, as between the atoms. Most metals' empty p shells aren't projected on, so their neighbours' counts and shares take in part of that weight.", "The d shell of Pu is wide enough to take in part of the neighbours' states, so its weight in the filled states can be too high.", "These states are calculated without spin–orbit coupling, which would split Sn 5p.", "The remaining notes are on the crystal's structure and ground state.", "With spin–orbit coupling a gap in r²SCAN+U is usually too narrow, so it needn't be nearer the real one than the gap without.", "r²SCAN+U can choose the wrong magnetic order, or give one to a crystal that really has none."], "caution": "The crystal's structure or ground state is in some doubt; see the notes after the results.", "values": {"filled_shells": {"K 3p": {"electrons_per_atom": 6.0, "centre_eV": -12.5, "lower_mark_eV": -12.5, "upper_mark_eV": -12.5}, "Pu 6d": {"electrons_per_atom": 1.7, "centre_eV": null, "lower_mark_eV": null, "upper_mark_eV": -2.3}, "Pu 5f": {"electrons_per_atom": 5.2, "centre_eV": -0.59, "lower_mark_eV": -2.2, "upper_mark_eV": 0.0}, "Sn 5s": {"electrons_per_atom": 1.9, "centre_eV": -4.79, "lower_mark_eV": -6.9, "upper_mark_eV": -0.6}, "Sn 5p": {"electrons_per_atom": 1.2, "centre_eV": null, "lower_mark_eV": null, "upper_mark_eV": -2.9}, "Cl 3p": {"electrons_per_atom": 5.5, "centre_eV": -2.66, "lower_mark_eV": -3.8, "upper_mark_eV": -1.7}}, "shares_within_0.3_eV_of_the_valence_band_top_percent": {"Pu 5f": 86, "Cl 3p": 10, "Sn 5s": 2, "the rest": 1}, "shares_within_0.3_eV_of_the_conduction_band_bottom_percent": {"Pu 5f": 92, "Cl 3p": 5, "Sn 5p": 1, "the rest": 2}, "shares_of_the_highest_filled_state_percent": {"Pu 5f": 92, "Cl 3p": 5, "Sn 5s": 2, "the rest": 1}, "shares_of_the_lowest_empty_state_percent": {"Pu 5f": 92, "Cl 3p": 4, "Sn 5p": 2, "the rest": 2}, "other_spins_edge_below_the_valence_band_top_eV": 0.6, "other_spins_edge_above_the_conduction_band_bottom_eV": 1.52, "top_and_bottom_have_opposite_spins": false}, "structure": {"cell": {"a": 6.73, "c": 13.192}, "sites": [["K", "2a", 0, 0, 0], ["Pu", "2a", 0, 0, 0.3343], ["Sn", "2a", 0, 0, 0.6687], ["Cl", "4c", 0.1815, 0.1815, 0.4942], ["Cl", "4c", 0.2009, 0.2009, 0.1855], ["Cl", "4c", 0.21, 0.21, 0.8209]], "relaxed_in": "r²SCAN+U (U = 1 eV on Pu)", "starting_structure": "a calculated one from the Alexandria database"}, "ground_state": {"method": "r²SCAN+U", "program": "dft", "energy_above_hull_meV_per_atom": 53, "magnetic_order": "ferromagnetic", "kind_of_order_is_decided_in_this_method": false}, "notes_on_the_results": {"notes": ["Part of Pu 6d lies far down, among the s bands, which pull its lower mark down to −14.9 eV, and can pull its centre too, which comes out at −5.77 eV, so neither is given as a value.", "Part of Sn 5p lies far down, among the s bands, which pull its lower mark down to −14.8 eV, and can pull its centre too, which comes out at −4.99 eV, so neither is given as a value.", "The highest energy at which K 3p holds most of the states is −12.44 eV, and the next band begins 5.85 eV above that.", "The remaining notes are on the crystal's structure and ground state.", "The ground state's moments on plutonium are the spins alone, without the orbital moments that spin–orbit coupling brings. The real moments on plutonium, and their order, may be quite different, or they may vanish.", "The magnetic order is undecided, since the lowest states are too close to rank with confidence.", "The electrons with a U may settle in several states, and this is the lowest that a search found in this cell."]}, "run_times": {"this_property": ["r²SCAN+U single point with density of states (18 atoms, 48 k-points, 405-point k-mesh for the density of states, spin-polarised): 68 s on 16 vCPUs (AMD EPYC)."]}}